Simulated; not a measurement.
{"formula": "YZr3N4", "space_group": "Cmmm", "property": "Bader charges", "method": {"name": "r²SCAN, with Bader's analysis of the density", "program": "our DFT code", "known_error": "In our tests on over 100 crystals, our DFT code's and VASP's mean charges of an element differed by 0.01 e in the median, and by about 0.3 e at most, in perchlorates, where our DFT code's match a calculation with all the electrons."}, "notes": ["Sites are numbered by element in the order of the structure's list, and are given only where an element's atoms differ by 0.05 e or more.", "A Bader charge is not an oxidation state: in a salt it's usually smaller, and in an alloy it also counts how the atoms share the space.", "Our own script averages the atoms' charges, and gives any maximum of the density on a bond between two like atoms of a non-metal or metalloid to those atoms.", "Electrons between the atoms, as in an electride, count as an atom's unless the density has a maximum there."], "values": {"mean_charges_e": {"Y": 1.81, "Zr": 2.02, "N": -1.97}, "charges_of_unlike_sites_e": {"Zr1": 2.09, "Zr2": 1.99}, "mean_basin_volumes_Å3": {"Y": 12.3, "Zr": 11.7, "N": 13.3}}, "structure": {"cell": {"a": 6.589, "b": 9.304, "c": 3.284}, "sites": [["Y", "2a", 0, 0, 0], ["Zr", "2b", 0.5, 0, 0], ["Zr", "4f", 0.25, 0.25, 0.5], ["N", "4h", 0.2618, 0, 0.5], ["N", "4i", 0, 0.2554, 0]], "relaxed_in": "r²SCAN", "starting_structure": "a calculated one from the Alexandria database"}, "ground_state": {"method": "r²SCAN", "program": "our DFT code", "energy_above_hull_meV_per_atom": 22, "magnetic_order": "none"}, "run_times": {"this_property": ["Our DFT code, r²SCAN single point with Bader charges (8 atoms, 864 k-points): 14 s on 4 vCPUs (AMD EPYC)."]}}